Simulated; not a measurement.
{"formula": "C7H9CuNO7P2", "space_group": "P-1", "property": "effective masses", "method": {"name": "r²SCAN+rVV10 without spin–orbit coupling or phonons, as the bare bands' conductivity masses, averaged over each edge's carriers at 300 K", "program": "The DFT code and BoltzTraP2 26.3.1", "known_error": "We have no test on magnets or on bands as narrow as its electrons' and holes', whose masses depend strongly on the functional, and whose real carriers often hop as small polarons."}, "notes": ["A carrier's mass is the harmonic mean over directions.", "The distance to the next band is the least at one k-point, among the states within 0.1 eV of the edge.", "The moments are held in their order, which a real crystal may have lost at 300 K. Another order, even of nearly the same energy, can halve or double a heavy mass.", "Values are capped at 50 mₑ. A heavier mass is only rough, and the interpolation's noise can make it far too light.", "Coordinates of k are in the reciprocal axes of the conventional cell.", "The remaining notes are on the crystal's structure and ground state.", "r²SCAN binds monovalent Cu in oxides too weakly against divalent Cu and the metal, by about 0.1 eV for each Cu atom in our test against measurement. So it makes Cu₂O unstable against CuO and Cu, though the real one is stable.", "Without a U, the gap in r²SCAN+rVV10 of a compound with moments on an open d shell can be several times too narrow.", "r²SCAN+rVV10 can choose the wrong magnetic order, or give one to a crystal that really has none."], "caution": "Some of these results are doubtful; see the notes after them.", "structure": {"cell": {"a": 5.36, "b": 9.699, "c": 10.448, "alpha": 108.72, "beta": 100.15, "gamma": 101.27}, "sites": [["N", "2i", 0.0576, 0.1523, 0.2098], ["H", "2i", -0.0061, 0.9451, 0.7706], ["H", "2i", 0.0842, 0.5164, 0.7159], ["H", "2i", 0.0778, 0.602, 0.1394], ["H", "2i", 0.1332, 0.2406, 0.7713], ["H", "2i", 0.1991, 0.7641, 0.681], ["H", "2i", 0.2852, 0.5355, 0.0343], ["H", "2i", 0.3137, 0.0719, 0.0966], ["H", "2i", 0.2825, 0.4194, 0.4794], ["H", "2i", 0.4513, 0.3095, 0.0535], ["Cu", "2i", 0.2392, 0.9357, 0.4908], ["C", "2i", 0.0116, 0.3966, 0.2435], ["C", "2i", 0.0566, 0.7381, 0.7372], ["C", "2i", 0.1969, 0.4184, 0.1678], ["C", "2i", 0.2367, 0.1683, 0.1367], ["C", "2i", 0.2529, 0.5612, 0.1388], ["C", "2i", 0.3105, 0.3018, 0.1151], ["C", "2i", 0.4929, 0.6929, 0.2347], ["P", "2i", 0.4168, 0.8682, 0.2196], ["P", "2i", 0.4315, 0.2749, 0.5795], ["O", "2i", 0.1872, 0.1407, 0.5073], ["O", "2i", 0.1865, 0.8861, 0.291], ["O", "2i", 0.2823, 0.3322, 0.8143], ["O", "2i", 0.3321, 1.0038, 0.6919], ["O", "2i", 0.3316, 0.7436, 0.4783], ["O", "2i", 0.3451, 0.849, 0.0696], ["O", "2i", 0.3578, 0.4239, 0.5727]], "relaxed_in": "r²SCAN+rVV10", "starting_structure": "a measured one from the Crystallography Open Database"}, "values": {"electron_mass_mₑ": "over 50", "electron_masses_by_direction_mₑ": {"at 6° from b": "over 50", "at 23° from the normal to the bc plane": "over 50", "at 5° from [10−1]": "over 50"}, "electron_density_of_states_mass_mₑ": 25, "effective_density_of_conduction_states_at_300_K_per_cm3": 3.1e+21, "conduction_bottom_at": "zone-boundary point k = (0.5, 0, 0)", "distance_to_the_next_conduction_band_of_its_spin_eV": 1.07, "hole_mass_mₑ": 18, "hole_masses_by_direction_mₑ": {"at 17° from a": 9.9, "at 18° from the normal to the ac plane": 20, "at 11° from c": "over 50"}, "hole_density_of_states_mass_mₑ": 8.3, "effective_density_of_valence_states_at_300_K_per_cm3": 6e+20, "valence_top_at": "zone-boundary point k = (0, 0, 0.5)", "distance_to_the_next_valence_band_of_its_spin_eV": 0.05}, "ground_state": {"method": "r²SCAN+rVV10", "program": "dft", "energy_above_hull_meV_per_atom": 208, "magnetic_order": "antiferromagnetic"}, "notes_on_the_results": {"notes": ["The conduction band comes within 0.02 eV of its bottom at the zone-boundary point k = (0, 0, 0.5) too.", "Electrons, whose edge lies at the zone-boundary point k = (0.5, 0, 0): 450 mₑ at 6° from b, 1300 at 23° from the normal to the bc plane and 2200 at 5° from [10−1], with a harmonic mean of 880. Their band comes within 0.02 eV of that edge at the zone-boundary point k = (0, 0, 0.5), where the gap counts as direct. Their density-of-states mass, with all bands and valleys, is 24.5 mₑ. At the edge's own wavevector, the next band of its spin lies 1.15 eV higher. Among the states within 0.1 eV of the edge, that vertical distance falls to about 1.07 eV.", "Holes, whose edge lies at the zone-boundary point k = (0, 0, 0.5): 9.92 mₑ at 17° from a, 19.6 at 18° from the normal to the ac plane and 58 at 11° from c, with a harmonic mean of 17.7. Their density-of-states mass, with all bands and valleys, is 8.27 mₑ. At the edge's own wavevector, the next band of its spin lies 0.11 eV lower. Among the states within 0.1 eV of the edge, that vertical distance falls to about 0.05 eV.", "The gap of these bands, 1.76 eV, is well under HSE06's, 3.58, but HSE06 can overstate the gaps of such compounds, so either may be the nearer.", "The remaining notes are on the crystal's structure and ground state.", "The crystal's relaxation moved far from the starting structure.", "Its cell's c ends 6% longer than in the measured structure from which it began, which is beyond the usual error."]}, "run_times": {"this_property": ["r²SCAN+rVV10 single point with band energies, 4 runs (54 atoms, 96 k-points, spin-polarised): from 2.9 min (bands at 58 k-points) to 7.5 min (bands at 320 k-points) on 16 vCPUs (AMD EPYC), summing to 18 min.", "BoltzTraP2, band interpolation and Boltzmann transport (54 atoms, 10 bands, 117 irreducible k-points): 5 s on 4 vCPUs (AMD EPYC).", "Together these used 4.8 vCPU-hours."]}}